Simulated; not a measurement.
{"formula": "Mg5Ag3In", "space_group": "P6_3/mcm", "property": "Bader charges", "method": {"name": "r²SCAN, with Bader's analysis of the density", "program": "our DFT code", "known_error": "In our tests on over 100 crystals, our DFT code's and VASP's mean charges of an element differed by 0.01 e in the median, and by about 0.3 e at most, in perchlorates, where our DFT code's match a calculation with all the electrons."}, "notes": ["A Bader charge is not an oxidation state: in a salt it's usually smaller, and in an alloy it also counts how the atoms share the space.", "Our own script averages the atoms' charges, and gives any maximum of the density on a bond between two like atoms of a non-metal or metalloid to those atoms.", "Electrons between the atoms, as in an electride, count as an atom's unless the density has a maximum there."], "values": {"mean_charges_e": {"Mg": 1.49, "Ag": -2.3, "In": -0.53}, "mean_basin_volumes_Å3": {"Mg": 7.1, "Ag": 38.1, "In": 26.9}}, "structure": {"cell": {"a": 8.308, "c": 5.919}, "sites": [["Mg", "4d", "1/3", "2/3", 0], ["Mg", "6g", 0.3287, 0, 0.25], ["Ag", "6g", 0.6556, 0, 0.25], ["In", "2b", 0, 0, 0]], "relaxed_in": "r²SCAN", "starting_structure": "a calculated one from the Alexandria database"}, "ground_state": {"method": "r²SCAN", "program": "our DFT code", "energy_above_hull_meV_per_atom": 64, "magnetic_order": "none"}, "run_times": {"this_property": ["Our DFT code, r²SCAN single point with Bader charges (18 atoms, 324 k-points): 81 s on 4 vCPUs (Intel Xeon)."]}}